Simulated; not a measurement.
{"formula": "BiCoTeO6", "space_group": "P-31c", "property": "spin–orbit splittings at the band edges", "method": {"name": "r²SCAN with spin–orbit coupling", "program": "dft", "known_error": "In our tests on 11 semiconductors with no atom heavier than tellurium, r²SCAN's split-off energies were typically 5% under the measured ones (in Carrier and Wei, arXiv:cond-mat/0403409), while its gaps are usually too narrow, and its spin splittings have had only one test against measurement (Sakano et al., arXiv:1205.3005)."}, "notes": ["The bands, and so the gap, were made self-consistent with spin–orbit coupling, with no atom moved.", "The crystal has an inversion, which with time reversal keeps every level twofold, so no band's spins are split.", "Coordinates of k are in the reciprocal axes of the conventional cell.", "The remaining notes are on the crystal's structure and ground state.", "In a compound of low-spin Fe, Co or Ni without moments, the gap in r²SCAN+U can be too wide as well as too narrow.", "With spin–orbit coupling a gap in r²SCAN+U is usually too narrow, so it needn't be nearer the real one than the gap without."], "caution": "Some of these results are doubtful; see the notes after them.", "structure": {"cell": {"a": 5.06, "c": 10.075}, "sites": [["Bi", "2b", 0, 0, 0], ["Co", "2c", "1/3", "2/3", 0.25], ["Te", "2d", "2/3", "1/3", 0.25], ["O", "12i", 0.0029, 0.3726, 0.1442]], "relaxed_in": "r²SCAN+U (U = 2.3 eV on Co)", "starting_structure": "a calculated one from the Alexandria database"}, "values": {"r²SCAN_gap_without_the_coupling_eV": 1.76, "r²SCAN_gap_with_the_coupling_eV": 1.61, "valence_top_at": "near k = (0.67, −0.33, 0.21)", "conduction_bottom_at": "near k = (0.49, 0.01, 0.03)", "valence_spin_splitting_meV": 0, "valence_spin_splitting_coefficient_α_eV_Å": 0, "conduction_spin_splitting_meV": 0, "conduction_spin_splitting_coefficient_α_eV_Å": 0}, "ground_state": {"method": "r²SCAN+U", "program": "dft", "energy_above_hull_meV_per_atom": 0, "magnetic_order": "none"}, "notes_on_the_results": {"notes": ["Without the coupling, the conduction edge at M has three levels within 690 meV. With it, the second pair of levels there lies 449 meV higher than the first, and the third 820 meV higher. The closest fit to one threefold level has a split-off energy of 378 meV. That doesn't count as a value, since levels so far apart may be unrelated, and fit by chance.", "Without the coupling, the valence edge isn't a threefold level that lies clear of the other bands, so it gets no split-off energy."]}, "run_times": {"this_property": ["r²SCAN single point, 2 runs (18 atoms): 9 s (48 k-points) and 18 s (256 k-points) on 4 vCPUs (AMD EPYC).", "r²SCAN single point with band energies, 2 runs (18 atoms, 48 k-points): 11 s (bands at 20 k-points) and 15 s (bands at 35 k-points) on 4 vCPUs (AMD EPYC).", "r²SCAN+SOC single point with band energies (18 atoms, 48 k-points, with a search for the band edges over many further k-points): 17 s on 16 vCPUs (AMD EPYC).", "Together these used 8.1 vCPU-minutes."]}}